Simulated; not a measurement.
{"formula": "YMoON2", "space_group": "P1", "property": "band gap", "method": {"name": "HSE06, without phonons or spin–orbit coupling", "program": "dft", "known_error": "In our tests HSE06 closed several narrow gaps, of up to 0.3 eV, and an optical one of 0.75 eV. A zero can also be false where the real crystal has a lower symmetry."}, "notes": ["The calculation keeps the crystal's symmetry, so it could miss a gap that needs orbitals or charges to order, or atoms to pair."], "values": {"band_gap_eV": 0.0}, "structure": {"cell": {"a": 5.421, "b": 9.617, "c": 9.621, "alpha": 108.1, "beta": 90.11, "gamma": 90.35}, "sites": [["Y", "1a", 0, 0, 0], ["Y", "1a", -0.0011, 0.5048, 0.5048], ["Y", "1a", 0.0184, 0.19, 0.6985], ["Y", "1a", 0.0354, 0.6876, 0.1875], ["Y", "1a", 0.4945, 0.4338, 0.9313], ["Y", "1a", 0.5023, 0.9312, 0.4293], ["Y", "1a", 0.5232, 0.2378, 0.2452], ["Y", "1a", 0.538, 0.747, 0.7435], ["Mo", "1a", 0.0027, 0.1058, 0.3631], ["Mo", "1a", 0.0466, 0.8468, 0.5799], ["Mo", "1a", 0.4921, 0.0937, 0.8585], ["Mo", "1a", 0.4936, 0.3515, 0.5886], ["Mo", "1a", 0.5057, 0.571, 0.3299], ["Mo", "1a", 0.5444, 0.848, 0.0862], ["Mo", "1a", 0.9916, 0.578, 0.8426], ["Mo", "1a", 0.9967, 0.346, 0.0883], ["O", "1a", 0.1239, 0.1901, 0.2004], ["O", "1a", 0.1317, 0.6984, 0.7052], ["O", "1a", 0.2302, 0.9022, 0.2232], ["O", "1a", 0.3236, 0.6602, 0.9804], ["O", "1a", 0.6179, 0.231, 0.7377], ["O", "1a", 0.6372, 0.7334, 0.2428], ["O", "1a", 0.7286, 0.7128, 0.53], ["O", "1a", 0.8252, 0.9573, 0.774], ["N", "1a", 0.2135, 0.4167, 0.7187], ["N", "1a", 0.2177, 0.2126, 0.9254], ["N", "1a", 0.2209, 0.7184, 0.4241], ["N", "1a", 0.316, 0.4677, 0.172], ["N", "1a", 0.3165, 0.9661, 0.6716], ["N", "1a", 0.3192, 0.1651, 0.4662], ["N", "1a", 0.4274, 0.454, 0.4541], ["N", "1a", 0.4298, 0.9527, 0.9618], ["N", "1a", 0.7152, 0.51, 0.7171], ["N", "1a", 0.7155, 0.2125, 0.014], ["N", "1a", 0.7258, 0.009, 0.2156], ["N", "1a", 0.8133, 0.7582, 0.9683], ["N", "1a", 0.8187, 0.2622, 0.4636], ["N", "1a", 0.8177, 0.4629, 0.2683], ["N", "1a", 0.9252, 0.9805, 0.4864], ["N", "1a", 0.9277, 0.4709, 0.9743]], "relaxed_in": "r²SCAN", "starting_structure": "a calculated one from the Open Quantum Materials Database"}, "ground_state": {"method": "r²SCAN", "program": "dft", "energy_above_hull_meV_per_atom": 100, "band_gap_eV": 0.0, "magnetic_order": "none"}, "run_times": {"this_property": ["HSE06 single point with band energies (40 atoms, 40 k-points, bands at 11 k-points): 3.2 min on 32 vCPUs (Intel Xeon).", "HSE06 single point (40 atoms, 40 k-points): 87 s on 32 vCPUs (Intel Xeon).", "Together these used 2.5 vCPU-hours."]}}